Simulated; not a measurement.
{"step": "RhCl(CO)2* → RhCl(CO)* + CO*", "covered_by": "Si*, 20 in the cell, or 12.6 a nm²", "face": "MnP-type RhSi(011)", "about": "Part of a network of reactions for the thermal atomic layer deposition of RhSi on itself. The slab was cut from the crystal at rev-vdW-DF2's lattice (a = 5.570, b = 3.107, c = 6.393 Å), and is 7.0 Å thick, with its lowest 50% of atoms held and Si outermost. In rev-vdW-DF2 it had the lowest surface energy of 38 endings of 9 low-index faces that aren't polar, each in its smallest cell, at chemical potentials midway between those of the film's equilibria with its two neighbouring solids. In rev-vdW-DF2's tests of this slab with Cl, CO and an adatom, a finer k-mesh than the energies' moved an energy of adsorption by up to 0.02 eV (1.2%), and more held layers by 0.05 eV (3.8%), where the percentages are of those energies' mean size. The film is taken to be this form of the crystal, though it may grow in another, or be amorphous.", "method": "Plane-wave PAW DFT in our DFT code. rev-vdW-DF2 made the structures and vibrations, from starts that learned potentials proposed, and r²SCAN+rVV10, optB88-vdW and RPBE are single points on those structures. optB88-vdW is close kin to rev-vdW-DF2, so their agreement shows little. RPBE has no dispersion, so it binds large fragments too weakly, to the slab and to each other. A star marks what is adsorbed. Energies are electronic, with no zero-point energy unless they say so. PET-MAD ran with D3 dispersion. The slab is Rh48Si48, with its lowest 48 atoms held, in a cell of 1.58 nm² by 25 Å, with a dipole correction. Its k-mesh is 2×2 shifted for structures and 2×2 shifted for energies, which are extrapolated from a Gaussian smearing of 0.2 eV. Each energy had a search for lower electronic states. rev-vdW-DF2's also tested for a magnet, and the other methods have spin only where it found one. In a bond or a structure the slab's atoms are marked (s) and the layer's (l), and z is from the slab's highest atom under the layer alone. Atoms count as bonded within 1.22 times the sum of their covalent radii plus 0.1 Å, and hollows of different stacking aren't told apart. Wavenumbers are with the slab held still, so by the reduced mass the stretch of a bond to one of its atoms is too low, by up to about half where that atom is much the lighter. The layer is held still too, so the stretch of a heavy atom's bond to one of its light atoms can be several times too low. The layer serves as the surface. Its atoms stay near their places in the lowest arrangement found in which all touch the slab, and none of the slab's moves by over about 1.8 Å. Each energy is taken against that layer alone. Whatever the equation names is added to the whole layer. Whether such a layer would form, or last at a process's temperature, isn't tested here. Each reactant and product is at its lowest found, in a cell of its own with the whole layer.", "the_layer_alone_in_rev-vdW-DF2": {"copies_by_their_bonds": {"Si to 2 Rh and 1 Si": 8, "Si to 1 Rh and 1 Si": 7, "Si to 1 Si": 3, "Si to 2 Rh": 1, "Si to 1 Rh and 2 Si": 1}, "contacts_of_bonding_length_between_copies": {"Si–Si": 27}}, "search": "The learned potential PET-MAD began 18 scans and 40 guesses with the bonds half made, and refined the lowest. DFT tried 3 of its lowest paths, and a lower one may exist. Moves between sites are taken to be faster than the step.", "known_errors": ["Against 15 barriers of small molecules on Ru, Rh, Ir and NiAl, derived from measurements (three are those of functionals that match molecular beams, one of them RPBE), the mean absolute error was 0.41 eV (46% of the mean size) in rev-vdW-DF2, 0.50 (55%) in r²SCAN+rVV10, 0.35 (39%) in optB88-vdW and 0.16 (18%) in RPBE. On average rev-vdW-DF2 put the 7 from the gas 0.56 eV (77%) too low, the 5 splittings on the surface 0.29 eV (31%) too low and the 3 recombinations 0.28 eV (22%) too high. In rev-vdW-DF2, 29 differences between them of over 0.2 eV (0.87 on average) were 58% off, and 86% had the right sign. So rev-vdW-DF2 missed our pass mark (0.2 eV and 25%, with differences under 50% off and 85% right in sign). RPBE met it. Trends between faces are barely tested. No measured case had a halogen, a precursor or a large ligand, or was on Mo or a silicide.", "In all 26 whole reactions that were checked against tabulated enthalpies (of metal halides, carbonyls and RuO₄), all four methods put the way from the gaseous precursor to the film too far uphill, by a mean 1.6 to 1.9 eV a molecule (47% to 57% of the mean size). Their spread doesn't show this error, and how it's shared among the steps is unknown.", "That check is of clean faces. Among spectators only two values were checked, water's binding among O on Ru and CO's barrier to burning among O on Rh (with 0.44 of a layer, against the measured 0.5), and the mean absolute error was 0.18 eV (20% of the mean size) in rev-vdW-DF2, 0.33 (37%) in r²SCAN+rVV10, 0.18 (21%) in optB88-vdW and 0.27 (30%) in RPBE. These are too few for a pass.", "A lower arrangement may exist. A fragment that is no step's reactant has seldom had such a start.", "Of 161 random states and tops on covered faces, a search twice as long from another seed found one lower by over 0.1 eV for 29 (18%), by 1.12 eV at most, and only a higher one for 25. It found one for 1 of the 2 that had none.", "In 14 random cases with no spin in the narrower cells, VASP's r²SCAN+rVV10 gave the saddles' heights over their two ends within 0.008 eV of this program's on average (1.0% of their mean size), and 0.04 eV at worst."], "outcome": "On the lowest proposed path DFT couldn't converge this step's saddle, so the barrier is only an estimate, which may be too high or too low. The top is no stationary point: DFT relaxed it with its reacting coordinates held where PET-MAD's path was highest, and with springs on any other bond within the adsorbate that was about to part. ", "top_above_the_reactants_eV": {"clean": {"rev-vdW-DF2": 0.51, "r²SCAN+rVV10": 0.55, "optB88-vdW": 0.41, "RPBE": 0.13}}, "top_above_the_free_molecule_eV": {"clean": {"rev-vdW-DF2": -3.01, "r²SCAN+rVV10": -3.28, "optB88-vdW": -3.05, "RPBE": -1.87}}, "in_rev-vdW-DF2": {"apart": {"RhCl(CO)2*": "Rh to 3 Si; Cl to 1 Si"}, "at_the_top": {"bonds_to_the_slab_Å": {"Rh1–Si(l)": [2.29, 2.36], "Rh1–Si(s)": [2.67], "Cl6–Si(l)": [2.23]}, "own_bonds_Å": {"C2–O3": 1.14, "Rh1–C4": 1.9, "C4–O5": 1.15, "Rh1–Cl6": 2.57}, "bader_charge_e": -1.3, "bader_charges_e": {"Rh1": -0.36, "C2": 0.98, "O3": -1.12, "C4": 0.96, "O5": -1.11, "Cl6": -0.66}, "work_function_eV": {"the_layer_alone": 4.66, "with_it": 4.7}, "wavenumbers_cm-1": "69i 18 32 53 64 72 103 124 145 153 186 203 236 390 408 427 1991 2009", "structure_Å": "Rh1 0.00 0.00 2.48; C2 -2.10 -1.01 3.94; O3 -1.78 -1.81 4.69; C4 0.00 1.30 3.87; O5 -0.03 2.18 4.61; Cl6 1.89 -1.49 3.38; Si(s) 0.39 -1.41 0.25; Si(l) -0.12 1.63 0.88; Si(l) -2.26 0.22 1.82; Si(l) 2.20 -2.52 1.43"}}, "doubts": ["Some of these results are doubtful; see the notes after them."], "notes_on_the_results": {"doubts": ["RhCl(CO)2* moves an atom of the slab or the layer by 1.34 Å, so it doesn't simply lie on the face as that was cut.", "In rev-vdW-DF2 1 of 5 starts of RhCl(CO)2* didn't stay as they were. The lowest of those became Rh(CO)2* + Cl*, 0.06 eV above the given state, which may be short-lived.", "On PET-MAD 23 of 112 starts of RhCl(CO)2* broke up, so it may split as it lands. Its state is only the lowest that stayed whole.", "On PET-MAD 30 of 112 starts of RhCl(CO)2* on the clean face broke up, so it may split as it lands. Its state is only the lowest that stayed whole."]}, "run_times": ["a search for a fragment's layers with the learned potential PET-MAD (132 atoms): 6,828 s on 16 vCPUs (AMD EPYC).", "anneals by molecular dynamics, and relaxations with a learned potential, and not DFT (116 atoms): 104 s on one shared H100.", "relaxations with a learned potential, and not DFT (116 atoms): 1 s on one shared H100.", "rev-vdW-DF2 relaxation of a slab in our DFT code, 5 runs (116 atoms): 104 to 206 s each on 16 vCPUs (AMD EPYC, Intel Xeon).", "rev-vdW-DF2 single point on a slab in our DFT code, with a search for lower electronic states, 4 runs (116 to 122 atoms): 42 to 351 s each on 16 vCPUs (AMD EPYC, Intel Xeon).", "a search for a fragment's poses with the learned potential PET-MAD (122 atoms): 1,352 s on 16 vCPUs (AMD EPYC).", "a search for a step's saddles with the learned potential PET-MAD (122 atoms): 1,892 s on 16 vCPUs (AMD EPYC).", "rev-vdW-DF2 search for a saddle and its ends in our DFT code, with the learned potential PET-MAD choosing the steps (122 atoms): 8,776 s on 16 vCPUs (Intel Xeon).", "r²SCAN+rVV10 single point on a slab in our DFT code, with a search for lower electronic states, 2 runs (116 to 122 atoms): 243 to 257 s each on 16 vCPUs (AMD EPYC, Intel Xeon).", "optB88-vdW single point on a slab in our DFT code, with a search for lower electronic states, 2 runs (116 to 122 atoms): 49 to 166 s each on 16 vCPUs (AMD EPYC, Intel Xeon).", "RPBE single point on a slab in our DFT code, with a search for lower electronic states, 2 runs (116 to 122 atoms): 30 to 36 s each on 16 vCPUs (AMD EPYC).", "rev-vdW-DF2 force constants of an adsorbate by finite differences in our DFT code (122 atoms): 2,748 s on 16 vCPUs (Intel Xeon)."]}